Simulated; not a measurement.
{"formula": "Rb2Nb3Cl9", "space_group": "C2/m", "property": "refractive index and optical absorption", "method": {"name": "r²SCAN+rVV10 by independent particles, moved to HSE06's gap, without excitons, local fields, phonons or spin–orbit coupling", "program": "dft", "known_error": "In our tests on 54 crystals with direct gaps over 1.2 eV, it missed the refractive index measured below the gap by 3% on average, while Abbe numbers were about a quarter too high, and absorption near the edge was often only half the measured."}, "notes": ["The onsets share the error of HSE06's gap. We have no test on such crystals, and in our tests on other compounds of early transition metals HSE06 was usually wider than the measured gap, mostly an edge of absorption, by 0.4 to 1.0 eV.", "Coordinates of k are in the reciprocal axes of the conventional cell.", "The remaining notes are on the crystal's structure and ground state.", "The gap of a halide in r²SCAN+rVV10 is typically 25 to 35% too narrow, by our tests."], "values": {"refractive_index_at_long_wavelengths": 2.37, "electronic_permittivity": 5.6, "refractive_index_at_589_nm": 1.94, "refractive_index_at_589_nm_by_polarisation": {"nearly perpendicular to the ab plane": 1.9, "along b": 1.9, "at 4° from a": 2.02}, "birefringence_at_long_wavelengths": 0.009, "birefringence_at_589_nm": 0.119, "abbe_number": null, "onset_of_direct_absorption_at_1_per_μm_eV": 1.59, "onset_above_band_gap_eV": 0.05, "onset_of_direct_absorption_at_10_per_μm_eV": 1.61, "direct_absorption_at_589_nm_per_μm": 0, "efficiency_of_an_ideal_solar_cell_0.5_μm_thick_by_direct_absorption_percent": 15.7}, "structure": {"cell": {"a": 10.658, "b": 16.055, "c": 9.654, "beta": 117.75}, "sites": [["Rb", "8j", 0.0988, 0.1551, 0.322], ["Nb", "4i", 0.3973, 0, 0.1376], ["Nb", "8j", 0.1367, 0.4091, 0.1413], ["Cl", "4g", 0, 0.2849, 0], ["Cl", "4i", 0.1738, 0, 0.6653], ["Cl", "4i", 0.2683, 0, 0.3039], ["Cl", "8j", 0.0399, 0.3918, 0.3262], ["Cl", "8j", 0.1914, 0.2056, 0.681], ["Cl", "8j", 0.218, 0.1083, 0.9953]], "relaxed_in": "r²SCAN+rVV10", "starting_structure": "a calculated one from the Materials Project"}, "ground_state": {"method": "r²SCAN+rVV10", "program": "dft", "energy_above_hull_meV_per_atom": 0, "magnetic_order": "none"}, "notes_on_the_results": {"notes": ["Every transition is moved up by 0.37 eV, which makes the least direct gap 1.59 eV, as in HSE06. The band gap in HSE06 is 1.54 eV, and without phonons nothing is absorbed between the two.", "The transition across r²SCAN+rVV10's least direct gap, at the zone-boundary point k = (0, 0, 0.5), is weak: its Kane energy 2|p|²/m is 0.29 eV, as a mean over polarisations. The first transition at that point whose mean Kane energy is 1 eV or more lies 1.46 eV higher. But absorption is strong just above that gap, so the transition across the least direct gap doesn't describe the edge.", "The polarisations' onsets lie close together: their spread, from where one reaches 1 per μm to where all do, is 0.01 eV.", "Up to 9 eV, the mean ε₂, smoothed, has 7 peaks, of which the lowest in energy and the most prominent are 9.0 at 1.7 eV, 8.8 at 3.1 eV, 9.3 at 4.7 eV and 4.8 at 6.5 eV.", "The mean index rises by 1.6617 from 656 to 486 nm, for an Abbe number of 0.6, which doesn't count, since the crystal absorbs at or near those wavelengths.", "Sunlight (AM1.5G) offers 27.5 mA/cm² above the band gap of 1.54 eV, of which a film 500 nm thick on a mirror, with no reflection at its front, absorbs 13.9. With only the radiative loss of a perfect absorber with that gap, a film's efficiency would be 15.7%."]}, "run_times": {"this_property": ["HSE06 single point with band energies (28 atoms, 20 k-points, bands at 3 k-points): 38 s on 32 vCPUs (AMD EPYC).", "r²SCAN+rVV10 single point with independent-particle optics, 2 runs (28 atoms, 3×3×3 k-mesh): 32 s (1 k-point for the optics, 72 empty bands) and 7.6 min (162 empty bands) on 16 vCPUs (AMD EPYC).", "Together these used 2.5 vCPU-hours."]}}